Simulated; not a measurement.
{"material": "amorphous N₃₈H₃₀B₁₇Si₁₅ at 2.367 g/cm³", "nominal_atomic_percent": {"B": 17.0, "H": 30.0, "N": 38.0, "Si": 15.0}, "how_its_cells_were_made": "Learned potentials (NEPs) cooled 6 melts of about 126 atoms (starting temperature 4000 K) at 8.8 to 140 K/ps, at the stated density. Of several coolings of each, the amorphous one of lowest energy was annealed by the learned potential PET-MAD. The amorphous ones were 1 from NEP89 and 3 from the NEP fitted to PBEsol. VASP, in r²SCAN+rVV10 without spin, then relaxed each glass's atoms at 0 K. Springs hindered gas molecules from forming while it was hot. The density is an input. So fast a quench leaves far more dangling bonds than a real film has, and the composition may really crystallise or unmix.", "cell": "Number 1 of 4. One cell's values scatter about the glass's.", "atoms_in_the_cell": {"B": 22, "H": 38, "N": 48, "Si": 19}, "structure": {"method": "A learned potential's quench, last relaxed in r²SCAN+rVV10 by our DFT code.", "cubic_cell_side_angstrom": 10.131, "positions_angstrom": {"B": [[3.53, 2.24, 3.65], [6.05, 3.18, 8.11], [2.53, 2.86, 1.4], [7.85, 0.14, 2.79], [2.6, 7.84, 2.63], [7.0, 1.41, 9.94], [1.75, 3.89, 3.59], [2.86, 8.36, 6.02], [5.43, 4.8, 1.88], [0.82, 0.82, 6.56], [2.48, 9.34, 8.86], [9.32, 2.64, 6.48], [7.77, 8.02, 3.94], [8.01, 3.74, 9.57], [7.46, 9.54, 8.5], [1.83, 9.21, 4.75], [6.21, 9.43, 0.79], [9.48, 6.72, 5.18], [0.61, 0.48, 8.83], [7.02, 5.39, 7.91], [9.56, 9.22, 0.17], [7.51, 2.29, 4.49]], "H": [[3.03, 9.15, 6.88], [7.42, 9.19, 7.34], [3.16, 9.14, 4.96], [4.27, 9.89, 9.68], [1.25, 5.46, 4.89], [1.58, 8.31, 5.79], [0.36, 7.08, 4.66], [1.79, 4.47, 6.29], [9.63, 5.66, 5.74], [9.04, 8.72, 5.78], [9.35, 3.99, 2.78], [7.83, 8.57, 1.76], [8.66, 4.78, 1.5], [5.64, 8.64, 8.98], [5.34, 8.19, 7.34], [4.19, 5.55, 9.28], [2.02, 5.31, 1.6], [2.18, 0.41, 1.27], [8.58, 0.89, 5.47], [2.57, 2.96, 5.28], [8.28, 7.57, 6.7], [4.39, 5.12, 1.36], [4.54, 4.29, 3.93], [9.24, 0.12, 7.44], [0.07, 3.72, 4.77], [8.48, 2.44, 7.3], [6.02, 9.14, 4.13], [7.66, 6.89, 0.8], [4.5, 1.06, 8.79], [8.07, 1.41, 8.2], [5.02, 0.82, 3.56], [6.65, 1.74, 5.11], [5.79, 0.53, 6.94], [2.13, 7.34, 8.49], [1.5, 5.91, 3.38], [5.54, 2.57, 8.98], [4.39, 9.86, 6.59], [9.3, 3.82, 6.24]], "N": [[1.92, 5.34, 4.12], [8.3, 6.68, 4.16], [1.62, 8.23, 8.53], [2.74, 3.18, 2.81], [4.91, 0.57, 6.42], [7.77, 2.57, 0.27], [5.19, 8.31, 1.32], [8.45, 4.28, 2.4], [1.16, 0.36, 5.22], [10.03, 8.39, 1.29], [3.48, 7.02, 6.12], [0.19, 0.74, 2.7], [5.59, 3.09, 6.78], [7.1, 4.07, 8.49], [1.03, 5.37, 1.37], [7.93, 6.37, 8.34], [9.11, 4.59, 9.89], [9.19, 7.85, 6.29], [1.11, 4.59, 8.69], [3.34, 2.35, 5.05], [6.33, 8.19, 3.95], [3.13, 2.81, 7.74], [7.59, 1.58, 3.04], [10.05, 0.43, 10.08], [4.58, 4.87, 4.77], [8.62, 9.22, 3.71], [3.56, 2.43, 0.54], [1.59, 8.59, 3.44], [1.16, 2.74, 0.87], [2.05, 0.59, 8.81], [6.53, 8.79, 9.45], [5.99, 5.71, 6.89], [7.45, 0.82, 8.74], [8.91, 8.61, 9.15], [4.38, 1.33, 2.97], [2.49, 7.54, 1.2], [0.63, 2.22, 6.88], [0.62, 3.22, 4.06], [8.9, 1.81, 5.18], [5.82, 3.43, 1.84], [7.18, 3.93, 4.64], [4.25, 6.54, 9.06], [7.46, 9.5, 1.63], [0.1, 10.04, 7.54], [6.17, 5.82, 2.58], [3.75, 7.23, 3.34], [3.77, 9.07, 9.35], [5.9, 0.83, 0.6]], "Si": [[4.95, 1.94, 1.46], [7.67, 7.44, 9.57], [0.25, 1.51, 4.21], [5.38, 7.4, 2.76], [0.85, 7.0, 0.65], [0.59, 4.17, 0.16], [9.84, 5.9, 8.77], [3.52, 6.16, 4.65], [0.04, 9.13, 2.84], [4.21, 2.13, 6.51], [3.95, 7.72, 0.24], [5.92, 4.4, 5.75], [10.12, 8.04, 7.89], [0.88, 1.1, 1.19], [7.44, 2.84, 1.92], [4.76, 6.84, 7.37], [3.29, 1.78, 9.08], [1.61, 3.55, 7.42], [7.51, 5.28, 3.59]]}}, "density": {"method": "It's an input.", "g_per_cm3": 2.37}, "pressure": {"method": "The static pressure at that density, in r²SCAN+rVV10 by our DFT code.", "known_error": "It was within 1.5 GPa of VASP's in 19 films. It depends on the quench, and isn't a prediction of a deposited film's stress.", "gpa": 3.0}, "thermal_conductivity": {"method": "Calculated by the harmonic theory of Allen and Feldman, in r²SCAN+rVV10 without spin, by our plane-wave PAW DFT code. That relaxed the cell's atoms again at its volume, to 0.003 eV/Å, and found its force constants by perturbation theory, at 500 eV and the k-point (¼, ¼, ¼). They were interpolated to 4×4×4 wavevectors, with the long-ranged forces of the Born charges. A mode's diffusivity sums its couplings to the others by the heat flux, and we gave that sum's delta function a Gaussian's standard deviation of 2 meV, which is four spacings of the lower half of the modes. The modes have Bose–Einstein statistics, and the structure is frozen at every temperature. Anharmonicity, the long free paths of sound waves, any electrons' heat and a film's interfaces are left out.", "known_error": "It failed its check, and can read far too low. For 17 films of silicon nitride, silicon and carbon at room temperature, it gave a median 0.7 of the measured value, and 0.4 to 1.0 for eight in ten. It told them apart no better than one constant does. Hydrogenated silicon came out at a third of the measured value, and a bulk diamond-like carbon at under a tenth. Three carbon films read 0.8 to 1.5 at room temperature, and 0.4 to 0.9 at 100 K.", "cautions": ["Some of these results are doubtful; see the notes after them."], "at_300_k_w_per_m_k": 1.08, "along_x_y_and_z_at_300_k_w_per_m_k": [0.999, 1.11, 1.14], "by_temperature_w_per_m_k": {"100 K": 0.418, "150 K": 0.65, "200 K": 0.832, "250 K": 0.973, "300 K": 1.08, "400 K": 1.24, "500 K": 1.34, "600 K": 1.41}, "notes_on_the_results": {"cautions": ["In this cell, halving or doubling the Gaussian changes the value at 100 K by 17%."]}}, "dielectric_response": {"method": "Perturbation theory in r²SCAN+rVV10 by our DFT code, on a shifted 2×2×2 mesh, with the ions' part from the harmonic modes at Γ. One soft mode can dominate that part in a cell.", "known_error": "These weren't checked against measurements, and defect levels in a quenched cell's gap can inflate them. In 16 cells the electronic constant was a median 7% above that of a method in VASP, and the static one 11%.", "electronic_dielectric_constant": 3.97, "static_dielectric_constant": 7.1, "mean_born_charges_e": {"B": 1.91, "H": 0.06, "N": -2.13, "Si": 3.07}}, "notes_on_the_results": {"remarks": ["2 of the 6 melts ended with crystallites or stacked layers, and are left out."]}, "run_times": ["r²SCAN+rVV10 relaxation, perturbation theory with a field and Allen–Feldman sums in our DFT code (127 atoms): 682 s on 16 vCPUs (AMD EPYC)."]}